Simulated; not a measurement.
{"formula": "Ru3ZnAl4", "space_group": "P4/mmm", "property": "Mössbauer parameters", "of": {"nucleus": "99Ru"}, "method": {"name": "r²SCAN", "program": "dft", "known_error": "In our tests its isomer shifts missed 11 measured ones by 0.06 mm/s on average, of a range of 1.9."}, "notes": ["The parameters are for atoms at rest. Velocities are for the γ ray of 89.4 keV. The coupling is eQVzz, for the excited level's tabulated quadrupole moment Q of +231 mb (Stone, IAEA, INDC(NDS)-0833, 2021). A site's number counts its element's sites in the structure's order.", "The isomer shift is against Ru metal, from the density at the nucleus by a straight line that is fitted to the measured shifts of 11 sites. Four of those are complex ions, which we calculated in salts of our own choice. We haven't compared this nucleus's calculated couplings with measured ones."], "values": {"sites": {"Ru1": {"isomer_shift_mm_per_s": -0.46, "quadrupole_coupling_mm_per_s": 0.07, "Vzz_1e21_V_per_m2": 0.88, "asymmetry": 0, "Vzz_axis": "along c"}, "Ru2": {"isomer_shift_mm_per_s": -0.39, "quadrupole_coupling_mm_per_s": -0.82, "Vzz_1e21_V_per_m2": -10.6, "asymmetry": 0, "Vzz_axis": "along c"}, "Ru3": {"isomer_shift_mm_per_s": -0.32, "quadrupole_coupling_mm_per_s": 0.88, "Vzz_1e21_V_per_m2": 11.4, "asymmetry": 0, "Vzz_axis": "along c"}}, "mean_isomer_shift_mm_per_s": -0.39}, "structure": {"cell": {"a": 4.234, "c": 6.028}, "sites": [["Ru", "1a", 0, 0, 0], ["Ru", "1b", 0, 0, 0.5], ["Ru", "1c", 0.5, 0.5, 0], ["Zn", "1d", 0.5, 0.5, 0.5], ["Al", "4i", 0, 0.5, 0.2334]], "relaxed_in": "r²SCAN", "starting_structure": "a calculated one from the Alexandria database"}, "ground_state": {"method": "r²SCAN", "program": "dft", "energy_above_hull_meV_per_atom": 54, "magnetic_order": "none"}, "notes_on_the_results": {"notes": ["At Ru1, a coarser mesh of k-points changes the quadrupole coupling by 0.01 mm/s.", "By Löwdin's projections, Ru1's d orbitals hold 7.69 electrons, and dxy + dx²−y² − (dxz + dyz)/2 − dz² is −0.02, with z along the axis of Vzz; Ru2's d orbitals hold 7.74 electrons, and dxy + dx²−y² − (dxz + dyz)/2 − dz² is +0.06, with z along the axis of Vzz; Ru3's d orbitals hold 7.77 electrons, and dxy + dx²−y² − (dxz + dyz)/2 − dz² is −0.11, with z along the axis of Vzz. These counts move charge from anions to cations, so they compare only between sites with like neighbours, and to about 0.03 electron. A positive imbalance makes Vzz more positive, but uneven p orbitals, which aren't counted, often outweigh it."]}, "run_times": {"this_property": ["r²SCAN single point with electric field gradients (8 atoms, 3,528 k-points): 11 s on 16 vCPUs (AMD EPYC).", "r²SCAN single point with electric field gradients (8 atoms, 1,694 k-points): 19 s on 4 vCPUs (AMD EPYC).", "r²SCAN single point (8 atoms, 810 k-points): 13 s on 4 vCPUs (AMD EPYC).", "Together these used 5.1 vCPU-minutes."]}}